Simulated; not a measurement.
{"formula": "LaAlTeO6", "space_group": "P-31c", "property": "large polarons", "method": {"name": "r²SCAN, by Fröhlich's model and Feynman's solution of it, from the band masses, the Born charges and the vibrations at Γ", "program": "dft", "known_error": "In our tests on six simple semiconductors and halides, the electrons' coupling lay within 20% of the value that follows from measurements in five (listed by Devreese, arXiv:cond-mat/0004497) and was half of it in CuCl (whose measured phonon we took from memory), and holes, edges of d or f bands and compounds of Pb, Bi or Po weren't tested."}, "notes": ["Spin–orbit coupling is left out. Where an edge is made of the levels of Te, other than s levels, it can change that carrier's mass severalfold, and the other values change with the mass.", "Masses are in electron masses, at the polar phonons' energy from each band edge, and α is the Fröhlich coupling. The model leaves out short-range forces, which can trap a carrier whatever its α.", "Here k is in the reciprocal vectors of the cell that is given.", "The remaining notes are on the crystal's structure and ground state.", "The gap in r²SCAN is typically 20 to 30% too narrow, by our tests."], "values": {"electron_frohlich_coupling": 2.84, "electron_polaron_binding_meV": 175, "electron_polaron_mass_m_e": 1.4, "hole_frohlich_coupling": 7.18, "hole_polaron_binding_meV": null, "hole_polaron_mass_m_e": null, "mean_longitudinal_polar_phonon_meV": 59}, "structure": {"cell": {"a": 5.069, "c": 10.484}, "sites": [["La", "2b", 0, 0, 0], ["Al", "2c", "1/3", "2/3", 0.25], ["Te", "2d", "2/3", "1/3", 0.25], ["O", "12i", 0.0018, 0.3771, 0.1478]], "relaxed_in": "r²SCAN", "starting_structure": "a calculated one from the Alexandria database"}, "ground_state": {"method": "r²SCAN", "program": "dft", "energy_above_hull_meV_per_atom": 0, "magnetic_order": "none"}, "notes_on_the_results": {"notes": ["ε∞ is 3.53 and ε₀ is 13.6, and 1/ε∞ − 1/ε₀, as a mean over directions, is 0.210. The longitudinal polar modes that screen most lie between 20 and 96 meV. One mean stands for them only roughly.", "Electrons, at Γ: the conductivity mass is 0.75, and α uses ⟨√m⟩² = 0.72. Summed over the polar modes, α is 2.84, and with a mean phonon of 59 meV the length √(ħ/2mω) is 9.4 Å. The polaron is bound by 175 meV, and its mass is 1.4.", "Holes, at a point near k = (0.19, 0.17, 0.17): the conductivity mass is 4.3, and α uses ⟨√m⟩² = 4.6. Summed over the polar modes, α is 7.18, and with a mean phonon of 59 meV the length √(ħ/2mω) is 3.7 Å. The polaron is bound by 498 meV, and its mass is 93. With the band's anisotropy, the coupling adds to the polaron's mass, to first order, as α = 8.48 would in a round band. By direction and band, the masses run from about 2.1 to 13 or more, so one mass stands for them only roughly. The polaron's binding and mass count as no value, since so strongly coupled a carrier may well trap itself and hop, which a large polaron's model doesn't describe.", "Each band within 0.12 eV of an edge is calculated out to 0.4 Å⁻¹ from it, and interpolated smoothly between the calculated directions. The conductivity mass is from the carriers' mean squared speed in those bands, by Boltzmann's weights. Their kT is set to two fifths of the phonons' energy, so that a parabolic band's current would be carried at that energy.", "For the coupling and the range of masses, a band is taken as a parabola in each direction, which understates α and the polaron's mass where it flattens further out. Where it doesn't reach the phonons' energy, the parabola is fitted where it comes nearest to that, and is rough. In the coupling, a split-off band counts by its Boltzmann factor at 300 K, or is left out if it's over 0.04 eV away and flat in some direction. A polaron's mass is the conductivity mass times the factor that Feynman's whole solution gives for the ellipsoid that best fits its band."]}, "run_times": {"this_property": ["r²SCAN DFPT Γ-point phonons, permittivity and Born charges with their ground state (18 atoms, 48 k-points, further k-points of its own for the field's response): 36 s on 16 vCPUs (AMD EPYC).", "r²SCAN single point with band energies, 2 runs (18 atoms, 48 k-points): 7 s (bands at 56 k-points) and 23 s (bands at 393 k-points) on 16 vCPUs (AMD EPYC).", "Together these used 18 vCPU-minutes."]}}